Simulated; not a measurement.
{"formula": "Ti3Sb2(PO4)6", "space_group": "R3", "property": "spin–orbit splittings at the band edges", "method": {"name": "r²SCAN with spin–orbit coupling", "program": "dft", "known_error": "In our tests on 11 semiconductors with no atom heavier than tellurium, r²SCAN's split-off energies were typically 5% under the measured ones (in Carrier and Wei, arXiv:cond-mat/0403409), while its gaps are usually too narrow, and its spin splittings have had only one test against measurement (Sakano et al., arXiv:1205.3005)."}, "notes": ["The bands, and so the gap, were made self-consistent with spin–orbit coupling, with no atom moved.", "Coordinates of k are in the reciprocal axes of the conventional cell.", "The remaining notes are on the crystal's structure and ground state.", "The gap in r²SCAN is typically 20 to 30% too narrow, by our tests."], "structure": {"cell": {"a": 8.398, "c": 22.856}, "sites": [["Ti", "3a", 0, 0, 0], ["Ti", "3a", 0, 0, 0.2062], ["Ti", "3a", 0, 0, 0.5249], ["Sb", "3a", 0, 0, 0.3751], ["Sb", "3a", 0, 0, 0.8193], ["P", "9b", -0.0024, 0.3554, 0.9469], ["P", "9b", 0.0156, 0.7242, 0.1049], ["O", "9b", 0.0008, 0.4543, 0.0015], ["O", "9b", 0.0162, 0.8365, 0.4447], ["O", "9b", 0.052, 0.833, 0.049], ["O", "9b", 0.0502, 0.8427, 0.158], ["O", "9b", 0.0718, 0.8494, 0.7713], ["O", "9b", 0.1546, 0.4748, 0.2312], ["O", "9b", 0.1817, 0.4565, 0.621], ["O", "9b", 0.1874, 0.4502, 0.9174]], "relaxed_in": "r²SCAN", "starting_structure": "a calculated one from the Alexandria database"}, "values": {"r²SCAN_gap_without_the_coupling_eV": 2.77, "r²SCAN_gap_with_the_coupling_eV": 2.76, "valence_top_at": "zone-boundary point k = (0, 0.5, 1)", "conduction_bottom_at": "near k = (0.19, 0.02, 1.48)", "valence_spin_splitting_meV": 0, "valence_spin_splitting_coefficient_α_eV_Å": "under 0.05", "conduction_spin_splitting_meV": 9, "conduction_spin_splitting_coefficient_α_eV_Å": "under 0.05"}, "ground_state": {"method": "r²SCAN", "program": "dft", "energy_above_hull_meV_per_atom": 70, "magnetic_order": "none"}, "notes_on_the_results": {"notes": ["Without the coupling, neither edge is a threefold level that lies clear of the other bands, so no split-off energy is given.", "Spins at the valence edge: the band's two branches lie within 1 meV of each other. Near the zone-boundary point k = (0, 0.5, 1) they have no splitting that is linear in k, or one with a coefficient under 0.05 eV Å. The fit gives about 0.010, which is too small to be resolved here.", "Spins at the conduction edge: the band's two branches lie 8.5 meV apart. The edge lies 0.172 Å⁻¹ from the zone-boundary point k = (0, 0, 1.5), where time reversal makes them meet, and 2.6 meV lower than the band there. Near that point they have no splitting that is linear in k, or one with a coefficient under 0.05 eV Å. The fit gives about 0.030, which is too small to be resolved here."]}, "run_times": {"this_property": ["r²SCAN+SOC single point with band energies (35 atoms, 25 k-points, with a search for the band edges over many further k-points): 84 s on 16 vCPUs (AMD EPYC)."]}}